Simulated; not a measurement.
{"formula": "MnGa2TeS3", "space_group": "P1", "property": "piezoelectric response", "method": {"name": "r²SCAN, from the Berry phases and stresses of strained cells, the Born charges and the vibrations at Γ, at 0 K, with those charges from Berry phases, and with the electronic permittivity in HSE06, in its magnetic order", "program": "dft", "known_error": "In our tests of r²SCAN on three crystals like wurtzite, d₃₃ was 2 to 20% from the measured one, and a soft crystal's coefficients, or those whose electrons' and atoms' parts largely cancel, can be much further off; none of those tests was on a magnet."}, "notes": ["Perturbation theory here doesn't take r²SCAN with spin, so the electronic permittivity, on which k² and g rest in part, is HSE06's. In our tests HSE06's electronic permittivity was 5% below the measured one in MnO, and 7 to 25% below PBEsol+U's in four oxides.", "The coefficients are the independent ones of one domain, in Voigt's notation, with x along a and y in the plane of a and b. e is for a held strain, and d for a free crystal. Both change sign in the inverted crystal.", "The values leave out spin–orbit coupling.", "The remaining notes are on the crystal's structure and ground state.", "r²SCAN can choose the wrong magnetic order, or give one to a crystal that really has none."], "caution": "Some of these results are doubtful; see the notes after them.", "structure": {"cell": {"a": 5.557, "b": 5.757, "c": 6.502, "alpha": 113.34, "beta": 113.66, "gamma": 91.7}, "sites": [["Mn", "1a", 0, 0, 0], ["Ga", "1a", 0.2016, 0.734, 0.4651], ["Ga", "1a", 0.4599, 0.5117, 0.9772], ["Te", "1a", 0.5934, 0.1371, 0.6883], ["S", "1a", 0.1025, 0.6267, 0.7305], ["S", "1a", 0.3428, 0.4016, 0.2333], ["S", "1a", 0.8368, 0.8504, 0.23]], "relaxed_in": "r²SCAN", "starting_structure": "a calculated one from the Open Quantum Materials Database"}, "values": {"largest_longitudinal_e_C_per_m2": 0.21, "largest_longitudinal_d_pC_per_N": 4.0, "largest_shear_d_pC_per_N": 8.4, "size_of_hydrostatic_d_pC_per_N": 1.0, "largest_longitudinal_g_mV_m_per_N": 48.0, "largest_thickness_coupling_k2_percent": 0.6, "largest_shear_thickness_coupling_k2_percent": 1.3, "largest_clamped_film_e31f_C_per_m2": 0.24, "largest_harvesting_figure_GPa": 0.72, "e_C_per_m2": {"e11": -0.07, "e12": -0.01, "e13": -0.04, "e14": 0.05, "e15": 0.02, "e16": -0.01, "e21": -0.02, "e22": -0.06, "e23": -0.01, "e24": 0.0, "e25": 0.04, "e26": -0.04, "e31": 0.01, "e32": 0.09, "e33": -0.05, "e34": 0.0, "e35": -0.09, "e36": 0.14}, "d_pC_per_N": {"d11": -1.6, "d12": 0.8, "d13": 0.0, "d14": 1.8, "d15": 0.4, "d16": -0.2, "d21": 0.1, "d22": -1.4, "d23": 0.8, "d24": -0.1, "d25": 1.5, "d26": -1.5, "d31": -0.5, "d32": 3.1, "d33": -2.7, "d34": 0.4, "d35": -3.6, "d36": 5.4}}, "ground_state": {"method": "r²SCAN", "program": "dft", "energy_above_hull_meV_per_atom": 34, "magnetic_order": "antiferromagnetic"}, "notes_on_the_results": {"notes": ["Elastic constants, with the atoms free and no field: C₁₁ = 57.0, C₁₂ = 29.3, C₁₃ = 34.9, C₂₂ = 61.1, C₂₃ = 36.0, C₃₃ = 61.2, C₄₄ = 33.7, C₅₅ = 33.5 and C₆₆ = 28.4 GPa, among others.", "The longitudinal e is largest in size along (x, y, z) = (−0.60, −0.60, 0.53), at +0.21 C/m². Of that, −0.60 comes from the electrons with the atoms held, and +0.81 from the atoms' shifts, to which the vibration at 313 cm⁻¹ (68% S and 27% Ga, by kinetic energy) gives +0.51.", "A plate's most nearly longitudinal thickness vibration has a coupling k² of up to 0.6%, with the plate's normal along (x, y, z) = (−0.64, −0.58, 0.50). Along it, the static permittivity with the cell held is 8.2, and the stiffness against stretching is 93 GPa. A shear thickness vibration's k² is up to 1.3%, with the normal along (x, y, z) = (−0.32, −0.41, 0.85). Its motion is along (x, y, z) = (0.53, 0.55, 0.65), with an e of 0.13 C/m² in size and a stiffness at zero field of 16.4 GPa. The static permittivity along that normal is 8.6.", "In a film that its substrate holds in the plane, the transverse coefficient e₃₁,f, which is the charge on its faces for a stretch in the plane, is up to 0.24 C/m² in size, with the film's normal along (x, y, z) = (0.12, −0.05, 0.99). With that normal, e₃₁,f is +0.24 C/m² for a stretch along (x, y, z) = (0.59, 0.81, −0.03), against −0.07 for one across that. Of the +0.24, −0.49 comes from the electrons with the atoms held, and +0.73 from the atoms' shifts. The harvesting figure e₃₁,f²/ε is up to 0.72 GPa, with the normal along (x, y, z) = (0.12, −0.08, 0.99), where the film's relative permittivity is 9.3.", "In size, the largest longitudinal d is 4.0 pC/N, along (x, y, z) = (0.47, −0.25, 0.85). The largest voltage coefficient g of a plate with electrodes on its faces, which is d over the free crystal's permittivity, both along its normal, is 48.0 mV m/N, along (x, y, z) = (0.48, −0.26, 0.84). The largest shear coefficient of any cut is 8.4 pC/N in size, with the field along (x, y, z) = (−0.05, −0.62, 0.78), and the shear in a plane that contains the field. The hydrostatic coefficient, which is the polarisation that an equal pressure on all sides gives, is 1.0 pC/N in size.", "The electrons' and the atoms' parts largely cancel, so e and the figures that follow from it are rough.", "For comparison, the crystal was relaxed again and calculated wholly in PBEsol, with a U of 3.9 eV on Mn. Its volume there is 1.7% smaller. Its gap on the k-mesh is then 2.00 eV. That gives a largest longitudinal e of 0.28 C/m² and d of 5.1 pC/N. That relaxation, and any run in PBEsol with phonons or Berry phases, count in this record's times, but not in its values.", "The remaining notes are on the crystal's structure and ground state.", "Without a U, the gap in r²SCAN of a compound with moments on an open d shell can be several times too narrow."]}, "run_times": {"this_property": ["r²SCAN finite-difference Γ-point phonons with their ground state (14 atoms, 60 k-points, spin-polarised): 13 min on 16 vCPUs (Intel Xeon).", "r²SCAN single point with Berry-phase polarisation, 56 runs (14 atoms, spin-polarised): from 11 s (60 k-points) to 52 s (75 k-points) on 16 vCPUs, summing to 24 min.", "HSE06 single point (14 atoms, 18 k-points, spin-polarised): 21 s on 16 vCPUs (AMD EPYC).", "HSE06 DFPT permittivity and Born charges with their ground state (14 atoms, 18 k-points, further k-points of its own for the field's response, spin-polarised): 12 min on 32 vCPUs (Intel Xeon).", "PBEsol+U single point (14 atoms, 32 k-points, spin-polarised): 22 s on 4 vCPUs (Intel Xeon).", "PBEsol+U single point (14 atoms, 140 k-points, spin-polarised): 31 s on 16 vCPUs (Intel Xeon).", "PBEsol+U relaxation (14 atoms, 32 k-points, spin-polarised, 6 steps): 19 s on 16 vCPUs (Intel Xeon).", "PBEsol+U single point with band energies, 2 runs (14 atoms, 140 k-points, spin-polarised): 16 s (bands at 29 k-points) and 88 s (bands at 114 k-points) on 16 vCPUs.", "PBEsol+U DFPT Γ-point phonons, permittivity and Born charges with their ground state (14 atoms, 60 k-points, further k-points of its own for the field's response, spin-polarised): 1.8 min on 16 vCPUs (AMD EPYC).", "PBEsol+U single point with Berry-phase polarisation, 13 runs (14 atoms, 60 k-points, spin-polarised): 7 to 24 s each on 16 vCPUs, summing to 2.8 min.", "Together these used 18 vCPU-hours."]}}